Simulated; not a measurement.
{"formula": "YRh2Ge2", "space_group": "I4/mmm", "property": "surface energy and work function", "of": {"face": "(0 0 1)", "termination": "half a plane of Y, with Ge at 1.26 Å beneath it as cut"}, "method": {"name": "r²SCAN on a slab", "program": "dft", "known_error": "In our r²SCAN tests, work functions were 0.2 eV too low on average and up to 0.7 (37 faces of 16 crystals), and five elements' mean surface energies within 21% of measurement; compounds' are untested."}, "notes": ["The surface stress is rough: in our test on one face of a metal, it went from 0.8 to 1.9 N/m with the mesh and the thickness.", "The cut leaves half of one plane on each side, and a face that ends in a whole plane can have very different values.", "The cut breaks 23.7 Y–Ge (3.17 Å), 23.7 Y–Rh (3.29 Å) and 5.9 Ge–Ge (2.52 Å) bonds per nm², for the two new faces together.", "The slab is bare and stoichiometric. A learned potential (PET-OMat) chose its cut and starting positions, from which r²SCAN relaxed it. A reconstruction may have been missed, and no other thickness was tried."], "structure": {"cell": {"a": 4.109, "c": 10.304}, "sites": [["Y", "2a", 0, 0, 0], ["Rh", "4d", 0, 0.5, 0.25], ["Ge", "4e", 0, 0, 0.3779]], "relaxed_in": "r²SCAN", "starting_structure": "a measured one from the Crystallography Open Database", "slab": {"atoms": 30, "thickness_A": 15.5, "surface_cell": {"a": 4.11, "b": 8.22, "gamma": 90.0}}}, "values": {"surface_energy_J_per_m2": 1.31, "work_function_eV": 2.86, "tensile_surface_stress_averaged_over_directions_N_per_m": 0.7, "outer_atoms_move_out_from_slab_middle_A": {"Y": -0.54}}, "ground_state": {"method": "r²SCAN", "program": "dft", "energy_above_hull_meV_per_atom": 0, "magnetic_order": "none"}, "notes_on_the_results": {"notes": ["Another cut of this face gives 1.29 J/m², as the mean of its two sides."]}, "run_times": {"this_property": ["The learned potential PET-OMat, first guess at the structure, which DFT may not use (5 atoms): 10 s on 4 vCPUs (AMD EPYC).", "The learned potential PET-OMat, screening and relaxations of candidate slabs, 3 runs (at most 112 atoms): from 29 s (1 face) to 2.4 min (13 faces) on 16 vCPUs (AMD EPYC), summing to 3.7 min.", "r²SCAN relaxation in a fixed cell, 5 runs (cell with vacuum): from 16 s (15 atoms, 81 k-points, 5 steps) to 68 s (40 atoms, 36 k-points, 6 steps) on 16 vCPUs (AMD EPYC), summing to 3.8 min.", "r²SCAN single point, 4 runs: from 32 s (5 atoms, 2,548 k-points) to 68 s (5 atoms, 2,450 k-points) on 4 vCPUs (AMD EPYC), summing to 3.2 min.", "r²SCAN single point, 6 runs: from 24 s (10 atoms, 1,190 k-points) to 70 s (30 atoms, 98 k-points, cell with vacuum) on 16 vCPUs (AMD EPYC), summing to 5.1 min.", "Together these used 3.6 vCPU-hours.", "These runs were for 5 cuts of its faces together."]}}